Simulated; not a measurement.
{"formula": "Sr3GaP3", "space_group": "Pnma", "property": "spin–orbit splittings at the band edges", "method": {"name": "r²SCAN with spin–orbit coupling", "program": "dft", "known_error": "In our tests on 11 semiconductors with no atom heavier than tellurium, r²SCAN's split-off energies were typically 5% under the measured ones (in Carrier and Wei, arXiv:cond-mat/0403409), while its gaps are usually too narrow, and its spin splittings have had only one test against measurement (Sakano et al., arXiv:1205.3005)."}, "notes": ["The bands, and so the gap, were made self-consistent with spin–orbit coupling, with no atom moved.", "The crystal has an inversion, which with time reversal keeps every level twofold, so no band's spins are split."], "caution": "The crystal's structure or ground state is in some doubt; see the notes after the results.", "values": {"r²SCAN_gap_without_the_coupling_eV": 0.83, "r²SCAN_gap_with_the_coupling_eV": 0.82, "valence_top_at": "Γ", "conduction_bottom_at": "Γ", "valence_spin_splitting_meV": 0, "valence_spin_splitting_coefficient_α_eV_Å": 0, "conduction_spin_splitting_meV": 0, "conduction_spin_splitting_coefficient_α_eV_Å": 0}, "structure": {"cell": {"a": 12.736, "b": 4.252, "c": 13.449}, "sites": [["Sr", "4c", 0.0787, 0.25, 0.1055], ["Sr", "4c", 0.2776, 0.25, 0.2941], ["Sr", "4c", 0.3646, 0.25, -0.001], ["Ga", "4c", 0.0583, 0.25, 0.7044], ["P", "4c", 0.0391, 0.25, 0.3451], ["P", "4c", 0.0897, 0.25, 0.8808], ["P", "4c", 0.2317, 0.25, 0.6267]], "relaxed_in": "r²SCAN+rVV10", "starting_structure": "a guess, made by putting other elements into another crystal's structure, and relaxing or resizing it with learned potentials"}, "ground_state": {"method": "r²SCAN+rVV10", "program": "dft", "energy_above_hull_meV_per_atom": 24, "magnetic_order": "none"}, "notes_on_the_results": {"notes": ["Without the coupling, neither edge is a threefold level that lies clear of the other bands, so no split-off energy is given.", "The remaining notes are on the crystal's structure and ground state.", "The crystal lies 24 meV per atom above another structure of this formula, a measured one (COD 1540505) in space group Cmce.", "At its size, the gap in r²SCAN+rVV10 is typically 20 to 40% too narrow, by our tests, and can be under half the real one."]}, "run_times": {"this_property": ["r²SCAN single point (28 atoms, 12 k-points): 18 s on 4 vCPUs (AMD EPYC).", "r²SCAN single point (28 atoms, 48 k-points): 14 s on 16 vCPUs (AMD EPYC).", "r²SCAN single point with band energies, 2 runs (28 atoms, 32 k-points): 11 s (bands at 4 k-points) and 33 s (bands at 70 k-points) on 16 vCPUs (AMD EPYC).", "r²SCAN+SOC single point with band energies (28 atoms, 24 k-points, with a search for the band edges over many further k-points): 37 s on 16 vCPUs (AMD EPYC).", "Together these used 27 vCPU-minutes."]}}